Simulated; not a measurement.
{"formula": "Sr2HfS4", "space_group": "Pbam", "property": "quasiparticle band gap", "method": {"name": "G₀W₀ from r²SCAN, without phonons or spin–orbit coupling, but for the values that name the coupling", "program": "dft", "known_error": "In our tests on nine chalcogenides, nitrides and silicides of early transition metals, G₀W₀ from r²SCAN missed the measured gap by 0.15 eV on average, and was usually too wide."}, "notes": ["For the gap with spin–orbit coupling, each band edge is moved as the coupling moves it in r²SCAN.", "Excitons absorb light below this gap: by some tens of meV in a covalent semiconductor, by up to several tenths of an eV in an oxide, and by 1 to 4 eV where molecular ions or separate groups, such as NO₂⁻ or VO₄³⁻, hold them.", "The DFT code gives the quasiparticle levels, and our own scripts extrapolate them in plane waves and k-points and interpolate them onto a denser mesh of k-points."], "values": {"band_gap_eV": 2.98, "gap_type": "direct", "valence_top_at": "Γ", "conduction_bottom_at": "Γ", "least_direct_gap_eV": 2.98, "numerical_error_eV": 0.06, "quasiparticle_weight_at_valence_top": 0.77, "quasiparticle_weight_at_conduction_bottom": 0.79, "gap_between_the_same_states_in_r²SCAN_eV": 1.82, "gap_between_the_same_states_with_bare_exchange_eV": 8.9, "band_gap_with_spin_orbit_eV": 2.97, "least_direct_gap_with_spin_orbit_eV": 2.97}, "structure": {"cell": {"a": 7.314, "b": 11.854, "c": 3.977}, "sites": [["Sr", "4g", 0.089, 0.3194, 0], ["Hf", "2b", 0, 0, 0.5], ["S", "4g", 0.2208, 0.0505, 0], ["S", "4h", 0.1231, 0.8033, 0.5]], "relaxed_in": "r²SCAN+rVV10", "starting_structure": "a calculated one from the Alexandria database"}, "ground_state": {"method": "r²SCAN+rVV10", "program": "dft", "energy_above_hull_meV_per_atom": 30, "band_gap_eV": 1.8, "band_gap_with_spin_orbit_eV": 1.79, "magnetic_order": "none"}, "notes_on_the_results": {"notes": ["G₀W₀ starts from r²SCAN without rVV10, whose gap on this structure is 1.82 eV.", "On 20 k-points, with the screening and the empty bands cut off at 100 eV, G₀W₀'s gap is an unconverged 2.81 eV. Extrapolating the mesh, from 8 and 20 points, changes that by +0.01 eV. Extrapolating the basis, by runs with harder PAW files and cutoffs of up to 260 eV on a coarser mesh, and by a remainder that is fitted to higher cutoffs in small cells, changes it by +0.16 eV. The numerical error is about ±0.06 eV, mostly from the basis.", "Spin–orbit coupling changes r²SCAN's gap by under 0.02 eV."]}, "run_times": {"this_property": ["G₀W₀@r²SCAN quasiparticle energies with their ground state, 4 runs (14 atoms): from 25 s (2 k-points, 853 bands, 100 eV screening cutoff) to 64 s (2 k-points, 1,729 bands, 165 eV screening cutoff) on 4 vCPUs (Intel Xeon), summing to 2.6 min.", "G₀W₀@r²SCAN quasiparticle energies with their ground state, 2 runs (14 atoms): 16 s (20 k-points, 853 bands, 100 eV screening cutoff) and 1.7 min (2 k-points, 3,352 bands, 260 eV screening cutoff) on 16 vCPUs.", "r²SCAN+rVV10 single point with band energies (14 atoms, 24 k-points, bands at 8 k-points): 11 s on 4 vCPUs (Intel Xeon).", "r²SCAN single point, 2 runs (14 atoms): 11 s (24 k-points) and 21 s (112 k-points) on 4 vCPUs (AMD EPYC).", "r²SCAN single point with band energies (14 atoms, 24 k-points, bands at 70 k-points): 16 s on 16 vCPUs (AMD EPYC).", "r²SCAN single point with band energies (14 atoms, 24 k-points, bands at 9 k-points): 16 s on 4 vCPUs (AMD EPYC).", "r²SCAN+SOC single point with band energies (14 atoms, 24 k-points, with a search for the band edges over many further k-points): 13 s on 16 vCPUs (AMD EPYC).", "Together these used 54 vCPU-minutes."]}}